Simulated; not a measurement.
{"formula": "PaMnAsO", "space_group": "P4/nmm", "property": "band gap", "method": {"name": "HSE06, without phonons or spin–orbit coupling", "program": "dft", "known_error": "In our tests HSE06 left no gap in two magnets that are measured to have one of about 1 eV or more."}, "notes": ["The calculation keeps the crystal's symmetry, so it could miss a gap that needs orbitals or charges to order, or atoms to pair.", "The remaining notes are on the crystal's structure and ground state.", "Few compounds of Pa have been made, so a missing competing phase is likelier than usual.", "A partly filled 5f shell has several states in r²SCAN, and a calculation can end in one that is up to 0.1 eV per atom above the lowest, with another gap and another ranking of the magnetic orders. In our tests, r²SCAN's volumes for metals with moments on uranium, plutonium or americium ran from 6% too small to 15% too large.", "The ground state's moments on protactinium are the spins alone, without the orbital moments that spin–orbit coupling brings. The real moments on protactinium, and their order, may be quite different, and in many such metals they vanish.", "DFT can miss strong correlation in the 5f bands of protactinium, so the real states at the Fermi level may be quite different.", "r²SCAN can give a metal moments that are too large, or that the real one lacks, and can choose the wrong order."], "caution": "Some of these results are doubtful; see the notes after them.", "values": {"band_gap_eV": 0.0}, "structure": {"origin_choice": 2, "cell": {"a": 3.873, "c": 8.589}, "sites": [["Pa", "2c", 0.25, 0.25, 0.3437], ["Mn", "2a", 0.75, 0.25, 0], ["As", "2c", 0.25, 0.25, 0.8086], ["O", "2b", 0.75, 0.25, 0.5]], "relaxed_in": "r²SCAN", "starting_structure": "a calculated one from the Open Quantum Materials Database"}, "ground_state": {"method": "r²SCAN", "program": "dft", "energy_above_hull_meV_per_atom": 0, "band_gap_eV": 0.0, "band_gap_with_spin_orbit_eV": 0.0, "magnetic_order": "ferromagnetic"}, "notes_on_the_results": {"notes": ["Neither spin has a gap at the Fermi level in HSE06.", "HSE06's state is the lower of two that were found with the d or f orbitals filled differently, by 28 meV per atom."]}, "run_times": {"this_property": ["HSE06 single point with band energies, 2 runs (8 atoms, 128 k-points, bands at 9 k-points, spin-polarised): 3.1 to 6.4 min each on 16 vCPUs.", "PBEsol+U single point, 3 runs (8 atoms, 18 k-points, spin-polarised): 14 to 23 s each on 4 vCPUs (Intel Xeon), summing to 54 s.", "PBEsol+U search for the lowest filling of the orbitals (8 atoms, 18 k-points, spin-polarised, light settings): 2.0 min on 4 vCPUs (Intel Xeon).", "Together these used 2.7 vCPU-hours."]}}